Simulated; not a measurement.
{"property": "XPS core-level shifts at a defect", "host": "Hf₀.₅Zr₀.₅O₂ in hafnia's polar orthorhombic form, with Hf and Zr in alternate (001) planes", "formula": "HfZrO4", "space_group": "Pc", "defect": "Al on a site of Hf next to F on a site of O", "symbol": "Al_Hf–F_O(-2)", "charge": -2, "series": ["Core-level shifts of Al in Hf₀.₅Zr₀.₅O₂ in hafnia's polar orthorhombic form, with Hf and Zr in alternate (001) planes", "Core-level shifts of F in Hf₀.₅Zr₀.₅O₂ in hafnia's polar orthorhombic form, with Hf and Zr in alternate (001) planes", "Core-level shifts of the host's atoms around a guest on a site of Hf next to F on a site of O in Hf₀.₅Zr₀.₅O₂ in hafnia's polar orthorhombic form, with Hf and Zr in alternate (001) planes"], "method": "Every value is calculated by DFT, and not measured, in the plane-wave PAW program VASP 6.6.1. The cell has 144 sites, on a lattice from r²SCAN in our DFT code, with one mean-value k-point, a cutoff of 410 eV and the PAW files Al_GW, F, Hf_sv_GW, O and Zr_sv. The start is the lowest state of this charge in an earlier search of many sites, shapes and spins, in r²SCAN and HSE06. Its relaxation is in the meta-GGA r²SCAN, as a closed shell. That state's bonds, charges and core levels are used to choose at most three atoms, within 5.5 Å of the defect. On that structure, r²SCAN, the screened hybrid HSE06 and the GGA PBEsol give each one's binding energy as the difference of two total energies (ΔSCF), without and with a whole core hole. Its electron leaves the cell, the valence electrons relax, and the atoms and the other core electrons are held. The hole has no spin, and there is no spin–orbit coupling. Such an energy holds a constant of the PAW file, so only its shift is given, from a reference in the same supercell. Our own code aligns each cell with the perfect one by its far atoms' core levels, and takes out the potential of a charged defect's images, as Kumagai and Oba's point charges (Phys. Rev. B 89, 195205) in the crystal's calculated static permittivity. Bader charges are from critic2, with the smooth valence density summed in the whole density's basins, so they can differ from all-electron ones. The warm-ups start from neutral atoms' density, which in a charged cell draws a harmless warning from VASP's mixer (BRMIX).", "definitions": "A positive shift is to a higher binding energy. It's that between two peaks of one sample, with one Fermi level, in the limit of few defects. A defect that moves the Fermi level also moves all the peaks together, which isn't counted. A charged defect's own potential is counted, with no screening by free carriers or by a nearby defect of the other sign. The initial-state part is from the Kohn–Sham core level in the ground state, and the screening part is the rest, which is negative where the electrons screen the hole better than at the reference. The final state is the one that an SCF with a closed shell reached, and there are no satellites, widths or intensities. Few atoms lie beside a dilute defect, so a shift doesn't show that its peak could be seen. A small v is a vacancy.", "lab_check": "This method missed its lab check, whose mark was a mean miss of 25%. On 36 shifts of a host's atom with one or two known bonds changed, r²SCAN's mean miss was 0.63 eV, or 56% of the measured shifts' mean size (59% in HSE06 and 52% in PBEsol). Of the 34 that were measured at 0.3 eV or more, it gave 33 the right sign and 1 almost no shift, but it gave the smaller shift of Si–H in silicon the wrong sign. All are lines of O, C, Si, Ge or As, so no metal's line was checked, and none was measured at a lone defect in a bulk crystal. They are of the same bond at a surface, at an interface or in a film, where its strain, screening and charge differ. Our shift was too large in 13 of the 14 where our defect was charged (mostly O–H), and too small in 15 of the 22 where it was neutral. On 6 shifts between two forms of a guest, mostly in heavily doped or implanted samples, r²SCAN's mean miss was 2.55 eV (89%), with every sign right. Most of that miss is from two shifts in SiO₂ between forms of opposite charge, which it made about 2.5 times too large.", "known_error": "In our tests in r²SCAN, a cell about twice as large moved 35 shifts at 16 charged defects by a mean 0.02 eV (1.5% of their mean size) and at most 0.08, and 12 shifts at 6 neutral ones by a mean 0.04 eV (6%) and at most 0.15, at a deep defect in silicon. A cutoff of 600 eV with harder PAW files for the light elements moved 20 shifts by a mean 0.01 eV (0.7%). Like atoms' core levels in the perfect cells differ by up to 0.04 eV, and mostly by under 0.01, so a shift of under 0.1 eV means little. Searching 61 defects again, with three times the random moves, found a lower state at 7 of their 183 stable charges (4%).", "notes": ["A list of an atom's neighbours stops at twelve or fourteen, and may skip mere contacts, so more atoms can lie within its range of lengths.", "In our tests on a few gas molecules, the frozen core of this PAW file for Al put two Al 2p shifts a mean 0.15 eV (12%) off all-electron ΔSCF's in PySCF.", "In our tests on a few gas molecules, this PAW file for Hf, with its frozen core, made Hf 4f shifts from the HfO₂ molecule's line about 0.3 eV (19%) larger than all-electron ΔSCF's in PySCF."], "lines": [{"line": "Al 2p", "atom": "Al1", "which": "the defect's own Al", "neighbours_in_r²SCAN": "5 O at 1.89 to 2.00 Å and 1 F at 1.92 Å", "Bader_charge_in_r²SCAN_e": 2.53, "against": "the line of Al_Hf(-1) in the same crystal", "shift_eV": {"r²SCAN": 0.04, "HSE06": 0.04, "PBEsol": 0.02}, "agreement_between_methods": "The three methods agree that it's within 0.1 eV of zero. They span 0.02 eV.", "parts_in_r²SCAN_eV": {"initial_state": -0.02, "screening": 0.06}, "alignment_and_images_included_in_r²SCAN_eV": -0.09, "reference_sites_in_r²SCAN": [{"neighbours": "6 O at 1.89 to 2.12 Å", "Bader_charge_e": 2.52}]}, {"line": "F 1s", "atom": "F2", "which": "the defect's own F", "neighbours_in_r²SCAN": "1 Al at 1.92 Å, 1 Hf at 2.37 Å and 1 Zr at 2.63 Å", "Bader_charge_in_r²SCAN_e": -0.87, "against": "the line of F_O(+1) in the same crystal", "shift_eV": {"r²SCAN": -1.18, "HSE06": -1.29, "PBEsol": -1.13}, "agreement_between_methods": "The three methods agree on the sign. They span 0.16 eV, or 13% of their mean size.", "parts_in_r²SCAN_eV": {"initial_state": -1.22, "screening": 0.04}, "alignment_and_images_included_in_r²SCAN_eV": -0.45, "reference_sites_in_r²SCAN": [{"neighbours": "2 Hf at 2.14 to 2.28 Å, 1 Zr at 2.32 Å and 5 O at 2.49 to 2.73 Å", "Bader_charge_e": -0.81}]}, {"line": "Hf 4f", "atom": "Hf8", "which": "the Hf whose bonds the defect changes most, or one of several such, which is on or near a site of its own, 2.4 Å from the nearest part of the defect", "neighbours_in_r²SCAN": "6 O at 2.01 to 2.25 Å and 1 F at 2.37 Å", "Bader_charge_in_r²SCAN_e": 2.64, "against": "the line of Hf in the perfect crystal", "note": "With the hole the lowest empty level lies only 0.08 eV in r²SCAN and 0.06 eV in PBEsol above the highest filled one, at this k-point, and the far atoms feel only part of the charge that they do of a hole in the perfect crystal (57% in r²SCAN and 58% in PBEsol). So some charge may have fallen towards that hole, or another final state may lie close by, and this shift is less sure.", "shift_eV": {"r²SCAN": -0.41, "PBEsol": -0.37}, "no_value": {"HSE06": "With the core hole, the electrons didn't pass our tests of convergence."}, "agreement_between_methods": "The two methods agree on the sign. They span 0.04 eV, or 10% of their mean size.", "parts_in_r²SCAN_eV": {"initial_state": -0.01, "screening": -0.4}, "alignment_and_images_included_in_r²SCAN_eV": -0.3, "reference_sites_in_r²SCAN": [{"neighbours": "7 O at 2.04 to 2.25 Å", "Bader_charge_e": 2.66}]}], "structure_in_r²SCAN": {"shape": "One Al lies 0.36 Å from a 7-fold site of Hf, with 5 O at 1.89 to 2.00 Å and 1 F at 1.92 Å. One F lies 0.38 Å from a 3-fold site of O, with 1 Al at 1.92 Å, 1 Hf at 2.37 Å, 9 O at 2.56 to 3.06 Å and 1 Zr at 2.63 Å. Those two atoms are 1.92 Å apart. Of the host's other atoms, these have drawn together: O–Zr from 3.23 to 2.55 Å. The site of O that holds F is of kind 3 of 4, which has 2 Hf at 2.04 to 2.13 Å and 1 Zr at 2.17 Å in the perfect crystal.", "largest_force_eV_per_Å": 0.02, "triplet_above_the_closed_shell_at_this_structure_and_k_point_eV": 0.62, "nearest_and_most_shifted_atoms": {"columns": "atom, x, y and z (Å from the defect's middle), Bader charge (e), and initial-state shift (eV; Al 2p, F 1s, Hf 4f, O 1s and Zr 3d) from its own site in the perfect crystal, or for one of the defect's own atoms from its reference", "rows": ["Al1 0.550 -0.674 0.401 +2.53 -0.02", "F2 -0.550 0.674 -0.401 -0.87 -1.22", "O3 0.813 0.329 1.979 -1.41 -0.41", "O4 1.596 -1.959 1.414 -1.41 -0.29", "O5 1.981 0.327 -0.456 -1.40 -0.43", "O6 -0.959 -1.604 1.269 -1.42 -0.49", "O7 1.205 -1.932 -1.014 -1.43 -0.50", "Hf8 -2.400 2.025 0.215 +2.64 -0.01", "Zr9 -0.040 2.069 -2.568 +2.18 -1.21", "O10 -3.213 0.342 -0.530 -1.32 -0.16", "O11 -1.284 3.220 -1.060 -1.35 -0.16", "O12 -1.829 1.060 1.989 -1.31 -0.13", "O13 -1.488 -1.849 -1.248 -1.28 -0.75", "O14 -1.831 1.038 -3.007 -1.34 +0.04", "O15 0.821 0.298 -3.105 -1.33 -0.15", "O16 1.357 3.011 -1.123 -1.35 -0.34", "Zr17 -2.708 -0.699 -2.375 +2.64 -0.50", "Hf18 -2.354 -3.027 0.146 +2.65 -0.42", "Hf19 -2.162 2.006 -4.813 +2.35 -0.60"]}, "references": {"Al_Hf(-1)": "One Al lies on a 7-fold site of Hf, with 6 O at 1.89 to 2.12 Å.", "F_O(+1)": "One F lies on a 3-fold site of O, with 2 Hf at 2.14 to 2.28 Å, 1 Zr at 2.32 Å and 5 O at 2.49 to 2.73 Å. The site of O that holds F is of kind 3 of 4, which has 2 Hf at 2.04 to 2.13 Å and 1 Zr at 2.17 Å in the perfect crystal."}, "primitive_cell_Å": ["0.0000 5.0511 0.0000", "-0.0077 0.0000 5.0781", "5.2654 0.0000 -0.0080"], "supercell_matrix": [[-2, 1, -1], [1, -2, -1], [-1, -2, 1]], "nearest_image_Å": 12.5}, "run_times": ["r²SCAN relaxation in VASP, with core levels and a triplet's single point, 3 runs (144 atoms): 876 to 1,373 s each on 16 vCPUs (AMD EPYC).", "r²SCAN relaxation of the perfect cell in VASP, with core levels (144 atoms): 748 s on 16 vCPUs (AMD EPYC).", "r²SCAN single point in VASP, and its Bader charges in critic2, 4 runs (144 atoms): 203 to 350 s each on 16 vCPUs (AMD EPYC, Intel Xeon).", "r²SCAN single points without a core hole and with each, in VASP, from a semilocal warm-up, 5 runs (144 atoms): 366 to 2,025 s each on 16 vCPUs (AMD EPYC, Intel Xeon).", "HSE06 single point without a core hole, in VASP, from a semilocal warm-up, 4 runs (144 atoms): 1,034 to 1,865 s each on 16 vCPUs (AMD EPYC, Intel Xeon).", "HSE06 single point with a core hole, in VASP, from a semilocal warm-up, 10 runs (144 atoms): 953 to 16,234 s each on 16 vCPUs (AMD EPYC, Intel Xeon).", "PBEsol single points without a core hole and with each, in VASP, from a semilocal warm-up, 5 runs (144 atoms): 162 to 459 s each on 16 vCPUs (AMD EPYC, Intel Xeon).", "PBEsol single point without a core hole, in VASP, from a semilocal warm-up (144 atoms): 122 s on 16 vCPUs (AMD EPYC)."]}